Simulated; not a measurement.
{"formula": "Sb2Se3", "space_group": "C2/m", "property": "point defect", "of": {"defect": "Se on Sb's site", "site": ["Sb", "4i", 0.1142, 0, 0.4524]}, "method": {"name": "r²SCAN+rVV10 supercell at one k-point, searched from several starting structures in PBEsol, corrected for its size, and set against HSE06's band edges", "program": "VASP 6.6.1, with our DFT code for the band edges and the permittivity, and pydefect 0.10.1 for the correction", "known_error": "This sort of defect wasn't checked systematically, but donors' levels deeper than 0.1 eV were 0.4 eV from measured ones on average, and anion vacancies' 0.6 eV; formation energies were 0.5 eV off for Schottky and Frenkel pairs, nearly all in halides, and a like calculation of neutral oxygen vacancies was 0.8 eV off."}, "notes": ["Charges from +1 to −1 were calculated, in a supercell of 50 atoms whose images lie 9.9 Å apart. There, at one mean-value k-point, away from Γ, VASP relaxed 13 defect structures with PBEsol, and then, with r²SCAN+rVV10, the best at each charge that the defect held. A relaxation stops, often at its first step in the second functional, once it is predicted to gain under 4 meV more in the first or 8 meV in the second, and that gain is counted. One that runs out of steps may have up to 50 meV left. The size correction (after Kumagai and Oba) uses a static permittivity of 19 to 121 by axis. Of two sites it is on the one that is lowest at a charge of +1, by 0.03 eV in PBEsol. Its other charges were started only there, and on another site its levels may differ.", "Only the nearest neighbours are listed, so longer bonds may be left out.", "The remaining notes are on the crystal's structure and ground state.", "Without spin–orbit coupling, a narrow gap in r²SCAN+rVV10 of a compound of Sb, Te, Hg or Tl can be too wide as well as too narrow."], "caution": "The crystal's structure or ground state is in some doubt; see the notes after the results.", "structure": {"cell": {"a": 14.096, "b": 4, "c": 9.913, "beta": 96.68}, "sites": [["Sb", "4i", 0.1142, 0, 0.4524], ["Sb", "4i", 0.3044, 0, 0.8632], ["Se", "4i", 0.1245, 0, 0.9616], ["Se", "4i", 0.2761, 0, 0.3452], ["Se", "4i", 0.4689, 0, 0.7088]], "relaxed_in": "r²SCAN+rVV10", "starting_structure": "a guess, made by putting other elements into another crystal's structure, and relaxing or resizing it with learned potentials"}, "values": {"host_band_gap_eV": 0.83, "stable_charges": [1, -1], "further_charges_may_be_stable": true, "transition_levels": [{"charges": "+1/-1", "above_valence_band_eV": 0.3, "below_conduction_band_eV": 0.53}], "formation_energy_with_fermi_level_at_valence_band_top_eV": {"+1": 0.66, "0": 1.05, "-1": 1.25}, "formation_energy_with_fermi_level_in_mid_gap_eV": 0.84, "growth_for_these_energies": {"favours_the_defect": "most", "chemical_potentials_from_elements_at_0_K_eV": {"Se": -0.09, "Sb": -0.55}, "in_equilibrium_with": ["solid SbSe₂ (structure by analogy)"]}, "opposite_growth": {"chemical_potentials_from_elements_at_0_K_eV": {"Se": -0.46, "Sb": 0.0}, "in_equilibrium_with": ["elemental Sb"], "adds_to_formation_energy_eV": 0.91}, "capture_of_a_carrier": {"charge_before": 1, "captures": "electron", "zero_phonon_line_eV": 0.44, "relaxation_energy_eV": 0.51, "mean_phonon_energy_meV": 9, "huang_rhys_factor": 54.6, "classical_barrier_to_nonradiative_capture_eV": 0.0, "emission_peak_if_radiative_eV": null, "emission_width_at_300_K_eV": null}}, "ground_state": {"method": "r²SCAN+rVV10", "program": "our DFT code", "energy_above_hull_meV_per_atom": 16, "magnetic_order": "none"}, "notes_on_the_results": {"notes": ["Aligned by the mean electrostatic potential, HSE06's valence-band top lies 0.13 eV below r²SCAN+rVV10's, and its conduction-band bottom 0.11 eV above r²SCAN+rVV10's, whose gap is 0.59 eV with the supercell's settings. These values leave out spin–orbit coupling, which narrows the ground state's gap by 0.07 eV. Unless it is said below, a deep level stays put while those edges move, so its depth changes by that edge's shift.", "The level (+1/−1) takes more than one electron at once, but there the charge 0 lies 0.10 eV higher, so near that a negative U isn't shown.", "At a charge of +1, it has 5 Se at 2.43 to 3.20 Å, where Sb had 5 Se at 2.63 to 3.11 Å, and lies 0.5 Å off the site. At a charge of −1, it has 3 Se at 2.39 to 2.89 Å, where Sb had 5 Se at 2.63 to 3.11 Å (of which 2 Se are now 3.82 to 4.04 Å away), and lies 1.0 Å off the site.", "At a charge of +1 the defect can capture an electron from the conduction-band bottom, which frees 0.44 eV. The atoms then move, by 6.8 amu^½ Å in mass-weighted distance, and give 0.51 eV to phonons, which is more than that, so it gives off no light. Of that relaxation, 0.05 eV is the correction for the cell's size, mostly for the ions' polarisation beyond it. The motion and its forces are only those within the cell. By the forces that set off that motion, the phonons' mean energy is 9 meV, and so the Huang–Rhys factor is 55. The two states' parabolas cross 0.00 eV up, which is the classical barrier to capture without light. Any error in HSE06's gap passes into these energies. This capture is at the level (+1/0), 0.39 eV above the valence-band top and 0.44 eV below the conduction-band bottom. That isn't among the levels above, since the state at a charge of 0 misses being stable by 0.10 eV where it comes nearest. In that state, with one unpaired electron and 48% of the atoms' spin on two Se, it has 4 Se at 2.41 to 3.19 Å, where Sb had 5 Se at 2.63 to 3.11 Å (of which 1 Se is now 3.26 Å away). Stiff modes rule the phonons' mean energy, so the Huang–Rhys factor is a lower bound. In our tests in GaN, this method's emission peaks were 0.15 to 0.9 eV too low.", "The remaining notes are on the crystal's structure and ground state.", "The crystal lies 16 meV per atom above another structure of this formula, a measured one (COD 1537807) in space group Pnma, whose strongest bonds, judged by their lengths, form chains."]}, "run_times": {"this_property": ["Our DFT code, r²SCAN single point, 2 runs (10 atoms): 9 s (40 k-points) and 14 s (144 k-points) on 4 vCPUs (AMD EPYC).", "Our DFT code, r²SCAN single point with band energies (10 atoms, 96 k-points, bands at 141 k-points): 16 s on 16 vCPUs (AMD EPYC).", "Our DFT code, r²SCAN single point with band energies, 4 runs (10 atoms): from 12 s (96 k-points, bands at 10 k-points) to 18 s (96 k-points, bands at 39 k-points) on 4 vCPUs (AMD EPYC), summing to 61 s.", "Our DFT code, HSE06 single point with band energies (10 atoms, 60 k-points, bands at 7 k-points): 3.3 min on 16 vCPUs (AMD EPYC).", "Our DFT code, r²SCAN DFPT Γ-point phonons, permittivity and Born charges with their ground state (10 atoms, 144 k-points, further k-points of its own for the field's response): 2.8 min on 16 vCPUs (AMD EPYC).", "pydefect, finite-size charge corrections, 13 runs: 2 to 3 s each on 4 vCPUs, summing to 31 s.", "Its runs, timed or not, include those on the perfect crystal, and any on an element, but not those behind its hull of competing phases."]}}